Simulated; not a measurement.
{"formula": "SrYAl3O7", "space_group": "Cmm2", "property": "elastic stiffness", "method": {"name": "r²SCAN, from the stresses under strains of about 1% with the atoms relaxed, at 0 K", "program": "dft", "known_error": "In our tests of r²SCAN on semiconductors and insulators without moments, the bulk modulus was typically 6% from the measured one (167 crystals), and the shear modulus 4%, mostly too high (57)."}, "notes": ["The constants are the independent ones, in Voigt's notation, with x along a and y in the plane of a and b.", "The first three moduli are a polycrystal's, as Hill's means of Reuss's and Voigt's bounds, and they give the sound speeds and the Debye temperature. The hydrostatic bulk modulus is a single crystal's, in the limit of zero pressure. The minimum conductivity is Cahill's estimate of what vibrations alone would carry in the same solid fully disordered, at high temperature, and isn't the crystal's.", "An elastically stable crystal can still have unstable vibrations.", "The remaining notes are on the crystal's structure and ground state.", "The gap in r²SCAN is typically 20 to 30% too narrow, by our tests."], "structure": {"cell": {"a": 10.906, "b": 11.109, "c": 5.118}, "sites": [["Sr", "4e", 0, 0.1611, 0], ["Y", "4d", 0.3405, 0, 0.0268], ["Al", "4c", 0.25, 0.25, 0.4998], ["Al", "4d", 0.1498, 0, 0.47], ["Al", "4e", 0, 0.3601, 0.5496], ["O", "2a", 0, 0, 0.3583], ["O", "2b", 0, 0.5, 0.7127], ["O", "4d", 0.1628, 0, 0.8054], ["O", "4e", 0, 0.3746, 0.2106], ["O", "8f", 0.1257, 0.2897, 0.6952], ["O", "8f", 0.2203, 0.122, 0.3034]], "relaxed_in": "r²SCAN", "starting_structure": "a calculated one from the Materials Project"}, "values": {"bulk_modulus_GPa": 119, "shear_modulus_GPa": 58.7, "young_modulus_GPa": 151, "poisson_ratio": 0.29, "elastically_stable": true, "elastic_constants_GPa": {"C11": 257, "C12": 68.6, "C13": 75.8, "C22": 209, "C23": 60.2, "C33": 204, "C44": 34.7, "C55": 54.8, "C66": 61.9}, "density_g_per_cm3": 3.96, "hydrostatic_bulk_modulus_GPa": 118, "bulk_modulus_bounds_GPa": [118, 120], "shear_modulus_bounds_GPa": [56.0, 61.3], "universal_anisotropy_index": 0.49, "bulk_over_shear_modulus": 2.03, "young_moduli_along_x_y_z_GPa": [218, 182, 174], "linear_compressibilities_along_x_y_z_per_TPa": [2.11, 3.18, 3.17], "longitudinal_sound_speed_km_per_s": 7.06, "transverse_sound_speed_km_per_s": 3.85, "mean_sound_speed_km_per_s": 4.29, "debye_temperature_K": 545, "minimum_lattice_thermal_conductivity_W_per_m_K": 1.5}, "ground_state": {"method": "r²SCAN", "program": "dft", "energy_above_hull_meV_per_atom": 18, "magnetic_order": "none"}, "run_times": {"this_property": ["r²SCAN relaxation in a fixed cell for the elastic constants, 7 runs (24 atoms, 64 k-points): from 16 s (3 steps) to 33 s (5 steps) on 16 vCPUs (AMD EPYC), summing to 3.1 min."]}}